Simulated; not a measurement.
{"formula": "ZrNiSn", "space_group": "F-43m", "property": "point defect", "of": {"defect": "Sb on Sn's site"}, "method": {"name": "r²SCAN supercell at one k-point, searched from several starting structures in PBEsol, corrected for its size, and set against HSE06's band edges", "program": "VASP 6.6.1, with our DFT code for the band edges and the permittivity, and pydefect 0.10.1 for the correction"}, "notes": ["Charges from +1 to −1 were calculated, in a supercell of 48 atoms whose images lie 10.6 Å apart. There, at one mean-value k-point, away from Γ, VASP relaxed ten defect structures with PBEsol, and then, with r²SCAN, the best at each charge that the defect held. A relaxation stops, often at its first step in the second functional, once it is predicted to gain under 4 meV more in the first or 8 meV in the second, and that gain is counted. One that runs out of steps may have up to 50 meV left. The size correction (after Kumagai and Oba) uses a static permittivity of 25.", "Only the nearest neighbours are listed, so longer bonds may be left out.", "The remaining notes are on the crystal's structure and ground state.", "In an intermetallic compound, boride, carbide or silicide of a transition metal, the gap in r²SCAN can be too wide as well as too narrow."], "caution": "Some of these results are doubtful; see the notes after them.", "structure": {"cell": {"a": 6.114}, "sites": [["Zr", "4a", 0, 0, 0], ["Ni", "4c", 0.25, 0.25, 0.25], ["Sn", "4b", 0.5, 0.5, 0.5]], "relaxed_in": "r²SCAN", "starting_structure": "a calculated one from the Materials Project"}, "values": {"host_band_gap_eV": 0.58, "stable_charges": [1, 0], "further_charges_may_be_stable": true, "transition_levels": [{"charges": "+1/0", "above_valence_band_eV": 0.57, "below_conduction_band_eV": 0.01, "kind": "shallow donor"}], "formation_energy_with_fermi_level_at_valence_band_top_eV": {"+1": -1.03, "0": -0.47}, "formation_energy_with_fermi_level_in_mid_gap_eV": -0.74, "growth_for_these_energies": {"favours_the_defect": "most", "chemical_potentials_from_elements_at_0_K_eV": {"Sb": -1.0, "Sn": -1.06}, "in_equilibrium_with": ["solid Zr₂Ni₂SnSb (structure by analogy)"]}}, "ground_state": {"method": "r²SCAN", "program": "our DFT code", "energy_above_hull_meV_per_atom": 0, "magnetic_order": "none"}, "notes_on_the_results": {"notes": ["Its formation energy is below zero at every Fermi level, so either the crystal takes up this defect in bulk, or a competing phase that would limit it isn't listed.", "Aligned by the mean electrostatic potential, HSE06's valence-band top lies 0.13 eV below r²SCAN's, and its conduction-band bottom 0.14 eV below r²SCAN's, whose gap is 0.59 eV with the supercell's settings. These values leave out spin–orbit coupling, which hardly changes the ground state's gap. Unless it is said below, a deep level stays put while those edges move, so its depth changes by that edge's shift.", "The level (+1/0) is shallow: no deeper state of its electron was found by a search that began in PBEsol, and a hydrogen-like model with a calculated band mass of 0.59 free-electron masses binds it by roughly 0.013 eV.", "At a charge of +1, it has 4 Ni at 2.62 Å and 6 Zr at 3.07 Å, where Sn had 4 Ni at 2.65 Å and 6 Zr at 3.06 Å.", "This method can miss carriers that trap themselves on low-spin Co in its oxides, so it may miss one on Ni here, and a shallow level may in truth be deep. At a charge of −1 the extra electrons spread widely from each of the search's usual starting structures that settled in PBEsol, whose conduction band lies too low. So four distorted starting structures were relaxed again at a k-point where that band lies 0.55 eV higher. None gave a settled structure with those electrons localised in the gap. A DX centre isn't ruled out.", "The remaining notes are on the crystal's structure and ground state.", "Learned potentials relaxed some other structures of this formula and put them higher, and DFT didn't calculate them, so one may still be lower."], "on_the_method": {"known_error": "Twenty donors' levels were 0.15 eV from measured ones on average, but the seven deeper than 0.1 eV were 0.4 off and the worst 1.4; formation energies were 0.5 eV off for Schottky and Frenkel pairs, nearly all in halides, and a like calculation of neutral oxygen vacancies was 0.8 eV off."}}, "run_times": {"this_property": ["Our DFT code, r²SCAN single point (3 atoms, 6×6×6 k-mesh): 6 s on 4 vCPUs (Intel Xeon Platinum 8259CL).", "Our DFT code, HSE06 single point with band energies (3 atoms, 7×7×7 k-mesh, bands at 2 k-points): 11 s on 16 vCPUs (AMD EPYC).", "Our DFT code, r²SCAN single point with band energies (3 atoms, 7×7×7 k-mesh, bands at 4 k-points): 3 s on 4 vCPUs (AMD EPYC 9R45).", "Our DFT code, r²SCAN DFPT Γ-point phonons, permittivity and Born charges with their ground state (3 atoms, 7×7×7 k-mesh, further k-points of its own for the field's response): 17 s on 4 vCPUs (Intel Xeon Platinum 8488C).", "pydefect, finite-size charge corrections, 9 runs: 2 to 3 s each on 4 vCPUs (Intel Xeon), summing to 19 s.", "Its runs, timed or not, include those on the perfect crystal, and any on an element, but not those behind its hull of competing phases."]}}